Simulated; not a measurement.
{"formula": "K2PdH4", "space_group": "I4/mmm", "property": "spin–orbit splittings at the band edges", "method": {"name": "r²SCAN with spin–orbit coupling", "program": "dft", "known_error": "In our tests on 11 semiconductors with no atom heavier than tellurium, r²SCAN's split-off energies were typically 5% under the measured ones (in Carrier and Wei, arXiv:cond-mat/0403409), while its gaps are usually too narrow, and its spin splittings have had only one test against measurement (Sakano et al., arXiv:1205.3005)."}, "notes": ["The bands, and so the gap, were made self-consistent with spin–orbit coupling, with no atom moved.", "The crystal has an inversion, which with time reversal keeps every level twofold, so no band's spins are split.", "Coordinates of k are in the reciprocal axes of the conventional cell.", "The remaining notes are on the crystal's structure and ground state.", "The gap in r²SCAN is typically 20 to 30% too narrow, by our tests."], "structure": {"cell": {"a": 5.833, "c": 7.614}, "sites": [["K", "4d", 0, 0.5, 0.25], ["Pd", "2a", 0, 0, 0], ["H", "8h", 0.1996, 0.1996, 0]], "relaxed_in": "r²SCAN", "starting_structure": "a calculated one from the Materials Project"}, "values": {"r²SCAN_gap_without_the_coupling_eV": 3.04, "r²SCAN_gap_with_the_coupling_eV": 3.0, "valence_top_at": "zone-boundary point k = (0, 0, 1)", "conduction_bottom_at": "zone-boundary point k = (0, 0, 1)", "valence_spin_splitting_meV": 0, "valence_spin_splitting_coefficient_α_eV_Å": 0, "conduction_spin_splitting_meV": 0, "conduction_spin_splitting_coefficient_α_eV_Å": 0}, "ground_state": {"method": "r²SCAN", "program": "dft", "energy_above_hull_meV_per_atom": 0, "magnetic_order": "none"}, "notes_on_the_results": {"notes": ["Without the coupling, neither edge is a threefold level that lies clear of the other bands, so no split-off energy is given."]}, "run_times": {"this_property": ["r²SCAN+SOC single point with band energies (7 atoms, 75 k-points, with a search for the band edges over many further k-points): 9 s on 16 vCPUs (AMD EPYC)."]}}